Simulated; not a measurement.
{"series": "Er on Si's site in different crystals, at a charge of −1, as a scatterer of heat", "what_changes": "the host, in order of its own conductivity", "about": "These values are gathered from the members' own records, and the series may have further members that aren't given here. A pair of members is compared in the methods that have both. The methods disagree on it if two put it in opposite orders, each by more than any stated margin, and it's otherwise too close to tell if one is within that margin. Signs are counted likewise. A percentage is null where the mean size is within the margin. Agreement between methods doesn't show that they're right.", "quantities": [{"quantity": "the thermal resistivity that 1e20 defects per cm³ add at 300 K, in m K/kW", "methods_and_checks": ["Each value is from VASP's force constants in that method, our T-matrix for one defect, and phono3py's Boltzmann equation, with our own sum over the three lowest branches. HSE06 and PBEsol take part of their force constants from r²SCAN, so the three aren't independent. Scattering by free carriers is left out, and for dopants that give them the measured added resistivity is typically four times r²SCAN's. For other impurities r²SCAN's is typically off by a factor of 1.6, either way. Both missed our pass mark of 1.5. Defects nearly always lower the conductivity, so the tally of signs says little here."], "members": [{"member": "ordered SiGe", "note": "It's rough in r²SCAN, for a reason that its own record gives. In r²SCAN the guest has moved 0.8 Å off the site of the Si that it replaces, so it isn't a plain substitution.", "r²SCAN": 31.1}, {"member": "Si", "note": "It's rough in r²SCAN and HSE06, for a reason that its own record gives. In r²SCAN the guest has moved 0.8 Å off the site of the Si that it replaces, so it isn't a plain substitution.", "r²SCAN": 21.5, "HSE06": 20.7}, {"member": "β-Si3N4", "note": "Our conductivity of pure β-Si3N4 is 1.5 to 2 times the measured one.", "r²SCAN": 13.0, "HSE06": 12.9, "PBEsol": 15.0}, {"member": "4H-SiC", "note": "It's at 2a (0, 0, 0).", "r²SCAN": 5.66, "HSE06": 5.57, "PBEsol": 5.92}, {"member": "3C-SiC", "r²SCAN": 4.62, "HSE06": 4.56, "PBEsol": 4.84}], "agreement": {"all methods": {"on_each_member's_sign": {"agree": 4, "disagree": 0}, "on_each_pair's_order": {"agree": 6, "disagree": 0}}, "HSE06 against r²SCAN": {"on_each_member's_sign": {"agree": 4, "disagree": 0}, "on_each_pair's_order": {"agree": 6, "disagree": 0}, "mean_difference": -0.263, "mean_absolute_difference_as_percent_of_the_mean_size": 2.3, "mean_absolute_difference_in_changes_between_members_as_percent_of_their_mean_size": 3.8}, "PBEsol against r²SCAN": {"on_each_member's_sign": {"agree": 3, "disagree": 0}, "on_each_pair's_order": {"agree": 3, "disagree": 0}, "mean_difference": 0.827, "mean_absolute_difference_as_percent_of_the_mean_size": 10.7, "mean_absolute_difference_in_changes_between_members_as_percent_of_their_mean_size": 21.2}}}, {"quantity": "the fall in the conductivity, as a mean over directions, at 300 K with 1e20 defects per cm³, in per cent", "methods_and_checks": ["Each value is from VASP's force constants in that method, our T-matrix for one defect, and phono3py's Boltzmann equation, with our own sum over the three lowest branches. HSE06 and PBEsol take part of their force constants from r²SCAN, so the three aren't independent. Scattering by free carriers is left out, and for dopants that give them the measured added resistivity is typically four times r²SCAN's. For other impurities r²SCAN's is typically off by a factor of 1.6, either way. Both missed our pass mark of 1.5. Defects nearly always lower the conductivity, so the tally of signs says little here."], "members": [{"member": "ordered SiGe", "note": "It's rough in r²SCAN, for a reason that its own record gives. In r²SCAN the guest has moved 0.8 Å off the site of the Si that it replaces, so it isn't a plain substitution.", "r²SCAN": 79.9}, {"member": "Si", "note": "It's rough in r²SCAN and HSE06, for a reason that its own record gives. In r²SCAN the guest has moved 0.8 Å off the site of the Si that it replaces, so it isn't a plain substitution.", "r²SCAN": 77.3, "HSE06": 77.6}, {"member": "β-Si3N4", "note": "Our conductivity of pure β-Si3N4 is 1.5 to 2 times the measured one.", "r²SCAN": 73.1, "HSE06": 72.8, "PBEsol": 71.1}, {"member": "4H-SiC", "note": "It's at 2a (0, 0, 0).", "r²SCAN": 70.0, "HSE06": 71.6, "PBEsol": 71.0}, {"member": "3C-SiC", "r²SCAN": 68.8, "HSE06": 70.2, "PBEsol": 69.1}], "agreement": {"margin": 1.0, "all methods": {"on_each_member's_sign": {"agree": 4, "disagree": 0}, "on_each_pair's_order": {"agree": 5, "disagree": 0, "too_close_to_tell": 1}}, "HSE06 against r²SCAN": {"on_each_member's_sign": {"agree": 4, "disagree": 0}, "on_each_pair's_order": {"agree": 6, "disagree": 0}, "mean_difference": 0.75, "mean_absolute_difference_as_percent_of_the_mean_size": 1.2, "mean_absolute_difference_in_changes_between_members_as_percent_of_their_mean_size": 23.8}, "PBEsol against r²SCAN": {"on_each_member's_sign": {"agree": 3, "disagree": 0}, "on_each_pair's_order": {"agree": 2, "disagree": 0, "too_close_to_tell": 1}, "mean_difference": -0.233, "mean_absolute_difference_as_percent_of_the_mean_size": 1.6, "mean_absolute_difference_in_changes_between_members_as_percent_of_their_mean_size": 69.8}}}, {"quantity": "the guest's mean stiffness against being moved alone, as a change in per cent from that of the atom that it replaces", "methods_and_checks": ["Each value is from VASP's force constants in that method, our T-matrix for one defect, and phono3py's Boltzmann equation, with our own sum over the three lowest branches. HSE06 and PBEsol take part of their force constants from r²SCAN, so the three aren't independent. Scattering by free carriers is left out, and for dopants that give them the measured added resistivity is typically four times r²SCAN's. For other impurities r²SCAN's is typically off by a factor of 1.6, either way. Both missed our pass mark of 1.5."], "members": [{"member": "ordered SiGe", "note": "It's rough in r²SCAN, for a reason that its own record gives. In r²SCAN the guest has moved 0.8 Å off the site of the Si that it replaces, so it isn't a plain substitution.", "r²SCAN": -44.0}, {"member": "Si", "note": "It's rough in r²SCAN and HSE06, for a reason that its own record gives. In r²SCAN the guest has moved 0.8 Å off the site of the Si that it replaces, so it isn't a plain substitution.", "r²SCAN": -48.0, "HSE06": -48.0}, {"member": "β-Si3N4", "note": "Our conductivity of pure β-Si3N4 is 1.5 to 2 times the measured one.", "r²SCAN": -24.0, "HSE06": -24.0, "PBEsol": -23.0}, {"member": "4H-SiC", "note": "It's at 2a (0, 0, 0).", "r²SCAN": -13.0, "HSE06": -14.0, "PBEsol": -13.0}, {"member": "3C-SiC", "r²SCAN": -10.0, "HSE06": -12.0, "PBEsol": -10.0}], "agreement": {"margin": 2.0, "all methods": {"on_each_member's_sign": {"agree": 4, "disagree": 0}, "on_each_pair's_order": {"agree": 5, "disagree": 0, "too_close_to_tell": 1}}, "HSE06 against r²SCAN": {"on_each_member's_sign": {"agree": 4, "disagree": 0}, "on_each_pair's_order": {"agree": 5, "disagree": 0, "too_close_to_tell": 1}, "mean_difference": -0.75, "mean_absolute_difference_as_percent_of_the_mean_size": 3.2, "mean_absolute_difference_in_changes_between_members_as_percent_of_their_mean_size": 5.6}, "PBEsol against r²SCAN": {"on_each_member's_sign": {"agree": 3, "disagree": 0}, "on_each_pair's_order": {"agree": 3, "disagree": 0}, "mean_difference": 0.333, "mean_absolute_difference_as_percent_of_the_mean_size": 2.1, "mean_absolute_difference_in_changes_between_members_as_percent_of_their_mean_size": 7.1}}}]}